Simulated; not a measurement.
{"property": "capture of carriers at a defect's level", "host": "wurtzite GaN", "formula": "GaN", "space_group": "P6_3mc", "defect": "P on a site of N next to an interstitial F", "symbol": "P_N–F_i", "level": "(+3/+2)", "method": "Every value is calculated by DFT, and not measured, in our plane-wave PAW DFT code. Each is under its method's name: the screened hybrid HSE06; DD-r²SCAN, which is r²SCAN with a share of 1/ε∞ = 0.184 of unscreened exact exchange; the middle-range hybrid HISS; or plain r²SCAN, whose gap is too narrow. The cell has 156 sites, on r²SCAN's lattice, with one mean-value k-point and smooth cutoffs centred on 510 eV (HSE06 and HISS) and 570 eV (DD-r²SCAN and r²SCAN). Each charge's start came from a search of many sites, shapes and spins in r²SCAN and HSE06, on an earlier build. HSE06 relaxed those starts. To find two states that a downhill path joins, one charge's structure is then given the other charge and relaxed. Each method relaxed both states at those spins, and followed each along the line through the minima, with closed shells kept unpolarised. Lower electronic states were searched for at both minima's structures, and not at the other points. The points take a looser SCF tolerance than the default, which moved a test's energy by under 0.2 meV. Where the carrier leaves its orbital on the defect, the difference of the two curves is extended as a straight line. Levels have Kumagai and Oba's correction (Phys. Rev. B 89, 195205), and count from that method's own band edges. The ions beyond the cell are added, as a second vibration that a point charge displaces, to the relaxation energies, Huang–Rhys factors, light, barriers and cross-sections. Cross-sections follow Alkauskas, Yan and Van de Walle (Phys. Rev. B 90, 075202), on each method's anharmonic curves. All take HSE06's electron–phonon coupling with the bands within 26 meV of the edge, uncorrected for the cell's charge, and a point charge's Sommerfeld factor at HSE06's harmonic mean mass. That analysis is by our own code. There is no spin–orbit coupling, dispersion term, vibrational entropy or narrowing of the gap by vibrations.", "lab_check": {"result": "This kind missed most of the marks that were set before it was compared with measurements. Only its levels passed. The figures are HSE06's, mostly for Si, Ge and GaN, and no gate oxide or silicon nitride was checked.", "levels": "Passed in HSE06 and DD-r²SCAN, and missed in the other two. 55 of 57 were found, and missed by 0.13 eV on average (10% of the gap), and by up to 0.67. DD-r²SCAN's missed by 0.13, HISS's by 0.18 and r²SCAN's by 0.28. Differences within a host missed by 0.14 eV, which is 90% of their mean size, though those over 0.2 eV had the right sign in 93% of pairs. The only three in oxides (Ga₂O₃ and ZnO) were all about 0.4 eV too shallow (34 to 71% of their depth). HSE06's gaps of GaN and AlN are 8% too narrow, and the other hybrids' 5 to 16% too wide. Oxides' gaps may be further off.", "relaxation_energies": "Missed. 20 were too large by 0.17 eV on average (53% of the measured mean), as an offset and not a factor, and the other hybrids' were larger still. In GaN about 0.07 eV of that comes from how the measured ones are defined. Changes within a host were good to 28%, and those over 0.1 eV had the right sign in 96% of pairs. Ten phonon energies were 37% too low, largely as they leave out the ions beyond the cell.", "light": "Missed. All 16 energies were too low, by 0.45 eV on average (17%; DD-r²SCAN's missed by 12% and HISS's by 11%) and by up to 1.3 in ZnO, though changes over 0.2 eV within a host all had the right sign. Ten widths in GaN were within 11% on average, but their order was unreliable.", "cross_sections": "Missed badly. 30 of 44 got a value. The 16 that release under three times their relaxation energy were off by a median factor of 10, and by up to 10⁵. The other 14 were off by a median factor of about 6,000, and by up to 10¹⁰ or more, nearly all too low, as were all 7 at attractive centres.", "barriers": "Missed. The cross-sections' own had a value for only 11, which missed by 0.02 eV on average, or as much as their size. Of the 16 classical barriers on the curves, 8 were under 0.1 eV, and the rest were 0.12 to 2.3 eV. So a high barrier or a small cross-section here doesn't show that the real capture is slow."}, "known_error": "A random sample, of 69 levels of 25 defects, was repeated in HSE06 in a cell about twice as large, at one k-point. In gaps over 2 eV the levels moved by 0.3% of the gap on average, the relaxation energies by 1.5% of their mean and the barriers by 5% of theirs. In narrower gaps those were 1.3%, 7% and 27%, the last mostly in a few cases. Cross-sections typically moved under twofold, but at worst by over 10⁵ (in Ge). By the later, fuller set of those repeats, about one in nine distances between the minima, and one in seven Huang–Rhys factors, moved by 10% or more. Searching 26 crossings in all coordinates changed their barriers by about 20% of their mean, and lowered 5 by over 0.1 eV. In a small cell, VASP's HSE06 repeated 172 sums of the two relaxation energies to 0.3% of their mean in the wider gaps, and to 0.5% in the narrower. In one more it ended in another electronic state, and was 55% higher. A barrier that rests on an extended curve is rough. Searching 61 defects again, with three times the random moves, found a lower state at 7 of their 183 stable charges (4%).", "definitions": "Q is the mass-weighted distance along the straight line from the higher charge's minimum (x = 0) to the lower's (x = 1). A charge's relaxation energy is its energy at the other's structure above its own minimum. Its phonon energy is from the cell's curvature along Q about that minimum, and its Huang–Rhys factor counts the phonons in its relaxation. A barrier on the curves is the least classical energy at which the two states meet, with the carrier at its band's edge. Tunnelling or a crossing off the line can make a real activation energy far lower, and a repulsive centre's field adds to it. Marcus's is (released − λ)²/4λ, for the mean relaxation energy λ, where the two are within twofold. A capture is inverted if it releases more than the final charge's relaxation energy. Light's energies are vertical ones, between the level and that band's edge. They're given where they lie in the gap and both charges keep the carrier on the defect, and don't show that it glows. A width is at half height, for a Gaussian. It takes one vibration along the line for all those in the cell, and so is narrower than they would give wherever soft and stiff ones both take part. A cross-section is for direct capture by many phonons alone, into one final structure, and is the coefficient over √(3kT/m), with the density-of-states mass. It leaves out capture through excited or hydrogen-like states, other vibrations, Auger capture and light, so a real one can be far larger. The carrier is taken to be in its band, though many oxides trap holes by themselves. A host's atom between the sites, with an empty site beside it, has sometimes just swung aside by about 1 Å, with its bonds whole. A small v is a vacancy.", "notes_with_values_in_HSE06_unless_they_name_another_method": ["Some of these results are doubtful; see the notes after them."], "band_gap_eV": {"HSE06": 3.21, "DD-r²SCAN": 3.69, "HISS": 4.06, "r²SCAN": 2.36}, "level_above_valence_band_eV": {"HSE06": 2.38, "DD-r²SCAN": 2.58, "HISS": 2.85, "r²SCAN": 1.75}, "distance_between_the_minima_u½Å": {"HSE06": 4.1, "DD-r²SCAN": 4.03, "HISS": 4.03, "r²SCAN": 4.15}, "longest_move_of_an_atom_Å": {"HSE06": 0.28, "DD-r²SCAN": 0.27, "HISS": 0.26, "r²SCAN": 0.3}, "part_of_each_relaxation_energy_from_ions_beyond_the_cell_eV": 0.14, "states": [{"charge": 3, "net_spin_μB": 0, "structure_in_HSE06": "One P lies between the sites, with 2 N at 1.70 to 1.77 Å and 3 Ga at 2.15 to 2.59 Å. One F lies 0.73 Å from a 4-fold site of N, with 3 Ga at 1.93 to 2.21 Å and 1 P at 2.43 Å. Those two atoms are 2.43 Å apart. Of the host's other atoms, these have drawn apart: Ga–N from 1.95 to 2.82 Å and Ga–N from 1.95 to 2.91 Å.", "relaxation_energy_eV": {"HSE06": 1.15, "DD-r²SCAN": 1.19, "HISS": 1.32, "r²SCAN": 1.07}, "phonon_energy_meV": {"HSE06": 22, "DD-r²SCAN": 23, "HISS": 24, "r²SCAN": 21}, "Huang_Rhys_factor": {"HSE06": 47.0, "DD-r²SCAN": 48.0, "HISS": 50.0, "r²SCAN": 46.0}}, {"charge": 2, "net_spin_μB": 1, "structure_in_HSE06": "One P lies between the sites, with 2 N at 1.70 to 1.73 Å and 4 Ga at 2.13 to 2.71 Å. One F lies 0.74 Å from a 4-fold site of N, with 3 Ga at 1.89 to 2.29 Å and 1 P at 2.37 Å. Those two atoms are 2.37 Å apart. Of the host's other atoms, these have drawn together: Ga–Ga from 3.18 to 2.66 Å. Of the host's other atoms, these have drawn apart: Ga–N from 1.95 to 2.92 Å and Ga–N from 1.95 to 2.96 Å.", "relaxation_is_a_rough_one_from_an_extended_curve_in": "HSE06, DD-r²SCAN, HISS and r²SCAN", "relaxation_energy_eV": {"HSE06": 0.88, "DD-r²SCAN": 1.0, "HISS": 1.15, "r²SCAN": 0.94}, "phonon_energy_meV": {"HSE06": 24, "DD-r²SCAN": 25, "HISS": 26, "r²SCAN": 23}, "Huang_Rhys_factor": {"HSE06": 32.0, "DD-r²SCAN": 36.0, "HISS": 40.0, "r²SCAN": 37.0}}], "electron_capture": {"reaction": "P_N–F_i(+3) + e⁻ → P_N–F_i(+2)", "centre": "attractive", "energy_released_eV": {"HSE06": 0.84, "DD-r²SCAN": 1.11, "HISS": 1.21, "r²SCAN": 0.61}, "barrier_rests_on_an_extended_curve_in": "HSE06, DD-r²SCAN, HISS and r²SCAN", "barrier_on_the_curves_eV": {"HSE06": 0.0, "DD-r²SCAN": 0.0, "HISS": 0.0, "r²SCAN": 0.03}, "Marcus's_barrier_eV": {"HSE06": 0.01, "DD-r²SCAN": 0.0, "HISS": 0.0, "r²SCAN": 0.04}, "absorbed_light_that_frees_the_carrier_eV": {"HSE06": 1.98, "DD-r²SCAN": 2.31, "HISS": 2.53, "r²SCAN": 1.68}, "doubts_on_the_cross_section": "A value over 2.1e-13 cm² passes what s-wave scattering allows at 300 K, so it only shows that the capture is very fast.", "direct_multiphonon_cross_section_at_300_K_cm²": {"HSE06": 7.4e-12, "DD-r²SCAN": 6.4e-12, "HISS": 6.2e-12, "r²SCAN": 1.8e-12}, "its_range_among_the_hybrids_in_decades": 0.1, "in_HSE06": {"coupling_eV_per_u½Å": 0.13, "coupling_taken_at": "P_N–F_i(+2)", "Sommerfeld_factor_at_300_K": 22.0, "coefficient_at_300_K_cm³_per_s": 0.00019, "cross_section_cm²": {"150 K": 1.8e-11, "450 K": 4.3e-12}, "its_activation_energy_near_300_K_eV": -0.03}}, "hole_capture": {"reaction": "P_N–F_i(+2) + h⁺ → P_N–F_i(+3)", "centre": "repulsive", "energy_released_eV": {"HSE06": 2.38, "DD-r²SCAN": 2.58, "HISS": 2.85, "r²SCAN": 1.75}, "Marcus's_barrier_eV": {"HSE06": 0.46, "DD-r²SCAN": 0.5, "HISS": 0.53, "r²SCAN": 0.14}, "emitted_light_eV": {"HSE06": 1.23, "DD-r²SCAN": 1.38, "HISS": 1.53, "r²SCAN": 0.68}, "its_width_at_0_K_eV": {"HSE06": 0.44, "DD-r²SCAN": 0.45, "HISS": 0.48, "r²SCAN": 0.42}, "doubts_on_the_cross_section": "A point charge overstates the repulsion of so heavy or weakly screened a carrier.", "direct_multiphonon_cross_section_at_300_K_cm²": {"HSE06": "under 1e-24", "DD-r²SCAN": "under 1e-24", "HISS": "under 1e-24", "r²SCAN": 4e-22}, "in_HSE06": {"coupling_eV_per_u½Å": 0.01, "coupling_taken_at": "P_N–F_i(+2)", "Sommerfeld_factor_at_300_K": 7.2e-05}}, "agreement_between_methods": {"the_level_lies": {"in the gap's upper half": "HSE06, DD-r²SCAN, HISS and r²SCAN"}, "the_lower_barrier_on_the_curves_is": {"the electron's": "HSE06, DD-r²SCAN, HISS and r²SCAN"}, "the_electron's_capture_is": {"not inverted": "HSE06 and r²SCAN", "inverted": "DD-r²SCAN and HISS"}, "the_hole's_capture_is": {"inverted": "HSE06, DD-r²SCAN, HISS and r²SCAN"}, "range_of_λ_among_the_hybrids_as_percent_of_its_mean": 20}, "atoms_in_HSE06": {"orbital_that_takes_the_carrier": "By Löwdin's projections at x = 0.5 and one k-point, which can make like atoms differ, it has 31% on Ga6 (mostly p), 8% on N2 (mostly s), 7% on N4 (mostly p), 6% on P1 (mostly p), 6% on Ga3 (mostly p) and 5% on N5 (mostly p), and 21% on the half of the atoms that is furthest from the defect.", "bonds_and_near_distances_that_change_most_Å_from_+3_to_+2": ["Ga4–P1 2.794 → 2.575", "Ga3–P1 2.592 → 2.793", "Ga5–P1 2.452 → 2.541", "Ga2–Ga7 2.751 → 2.664", "N4–Ga8 2.034 → 1.954", "Ga4–F1 2.214 → 2.291"], "columns": "atom | place at x = 0, in Å from the defect's middle | move to x = 1, in Å | moments at x = 0 and 1, in μB | Bader charges likewise", "nearest_atoms": ["P1 | -1.21 0.04 -0.14 | 0.03 -0.01 0.25 | 0.00 0.04 | 1.03 1.09", "F1 | 1.21 -0.04 0.14 | -0.01 0.10 -0.08 | 0.00 0.00 | -0.83 -0.83", "N1 | -2.88 -0.11 0.14 | 0.02 -0.05 0.09 | 0.00 0.01 | -1.87 -1.88", "N2 | -1.10 0.92 -1.68 | 0.01 -0.06 0.28 | 0.00 0.09 | -1.80 -1.82", "Ga1 | 2.41 1.16 1.05 | -0.01 0.01 -0.02 | 0.00 0.00 | 1.74 1.74", "Ga2 | -0.96 1.56 1.35 | 0.01 0.10 0.11 | 0.00 0.01 | 1.37 1.37", "Ga3 | 0.62 0.03 -1.98 | -0.10 0.08 -0.12 | 0.00 0.10 | 1.71 1.63", "Ga4 | 0.43 -1.94 0.96 | -0.08 0.06 -0.03 | 0.00 0.00 | 1.70 1.67", "Ga5 | -2.95 -0.03 -1.87 | 0.08 0.01 0.08 | 0.00 0.02 | 1.69 1.69", "Ga6 | -1.09 1.01 -4.59 | 0.06 0.00 0.23 | 0.00 0.31 | 1.63 1.22", "Ga7 | -1.09 2.98 3.71 | -0.01 0.03 0.05 | 0.00 0.00 | 1.69 1.68", "N3 | -2.70 0.08 -4.84 | 0.03 0.01 -0.03 | 0.00 0.05 | -1.68 -1.68", "N4 | 0.53 0.08 -4.81 | 0.05 -0.03 -0.11 | 0.00 0.10 | -1.68 -1.68", "N5 | -1.07 2.86 -4.84 | 0.01 0.00 -0.05 | 0.00 0.06 | -1.67 -1.67", "Ga8 | 0.54 0.07 -6.85 | -0.01 0.00 -0.03 | 0.00 0.02 | 1.69 1.69"]}, "curves_in_HSE06": {"columns": "x | Q in u½Å | the cell's energy in eV above its own minimum, of P_N–F_i(+3) | of P_N–F_i(+2). Brackets mark a point that the curve leaves out, as one charge's electrons are changing their state there or before it, and a dash one that wasn't obtained.", "points": ["-1.68 | -6.89 | 2.594 | (3.242)", "-1.22 | -5.02 | 1.394 | (2.057)", "-0.79 | -3.25 | 0.595 | (1.267)", "-0.38 | -1.55 | 0.136 | (0.806)", "0.00 | 0.00 | 0.000 | (0.616)", "0.25 | 1.03 | 0.061 | 0.462", "0.50 | 2.05 | 0.247 | 0.241", "0.75 | 3.08 | 0.561 | 0.067", "1.00 | 4.10 | 1.005 | 0.000", "1.37 | 5.62 | 1.902 | 0.171", "1.68 | 6.91 | 2.877 | 0.618", "2.01 | 8.25 | 4.074 | 1.411", "2.35 | 9.64 | (5.519) | 2.600"]}, "host_crystal": {"primitive_cell_Å": ["3.1839 0.0000 0.0000", "-1.5920 2.7574 0.0000", "0.0000 0.0000 5.1846"], "supercell_matrix": [[3, -1, 1], [-2, -3, 2], [1, -2, -2]], "nearest_image_Å": 12.6, "means_over_directions_in_r²SCAN": {"optical_permittivity": 5.43, "static_permittivity": 9.95, "mean_longitudinal_optical_phonon_meV": 91}, "masses_of_one_band_and_valley_in_HSE06": {"electron": {"density_of_states": 0.2, "harmonic_mean": 0.2}, "hole": {"density_of_states": 1.4, "harmonic_mean": 0.51}}}, "notes_on_the_results": {"notes_with_values_in_HSE06_unless_they_name_another_method": ["In P_N–F_i(+3), P has left its site.", "This P_N–F_i(+2) lies 1.17 eV above the lowest that was found at that charge, and so is metastable. The level between the two charges' lowest states is at 1.21 eV from the valence band's edge.", "In P_N–F_i(+2), P has left its site.", "P_N–F_i(+2) is never the lowest charge (a negative U), by at least 0.25 eV: +3 and +1 are equal at 0.96 eV from the valence band's edge."]}, "run_times": ["HSE06 relaxation and search for lower electronic states in our DFT code, 4 runs (157 atoms): 23 to 50 s each on one H100.", "HSE06 in our DFT code: both charges' relaxations, the points of both curves, and the searches for lower electronic states (157 atoms): 257 s on one H100.", "HSE06 relaxation of the perfect supercell, and band edges in the primitive cell, in our DFT code (156 atoms): 16 s on one H200.", "HSE06 electron–phonon couplings with the band edges in our DFT code (157 atoms): 93 s on one H100.", "DD-r²SCAN in our DFT code: both charges' relaxations, the points of both curves, and the searches for lower electronic states (157 atoms): 265 s on one H100.", "DD-r²SCAN relaxation of the perfect supercell, and band edges in the primitive cell, in our DFT code (156 atoms): 23 s on one H200.", "HISS in our DFT code: both charges' relaxations, the points of both curves, and the searches for lower electronic states (157 atoms): 212 s on one H100.", "HISS relaxation of the perfect supercell, and band edges in the primitive cell, in our DFT code (156 atoms): 27 s on one H200.", "r²SCAN in our DFT code: both charges' relaxations, the points of both curves, and the searches for lower electronic states (157 atoms): 927 s on 32 vCPUs (Intel Xeon 6975P-C).", "r²SCAN relaxation of the perfect supercell, and band edges in the primitive cell, in our DFT code (156 atoms): 24 s on 32 vCPUs (AMD EPYC)."]}